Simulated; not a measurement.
{"title": "Diffusion of Na through MoSi₂, by Si vacancies", "series": ["Guests in MoSi₂, on the Si site", "Na in silicides, on a non-metal's site"], "method": "Plane-wave PAW DFT in our DFT code, in a neutral periodic cell of the ideal crystal, of fixed size, at 0 K, with no zero-point energy or spin–orbit coupling. The learned potential PET-OMat-S 1.0 proposed starting structures, and gives none of the values. r²SCAN relaxed them with quicker settings: a 2×2×2 k-mesh, a smearing of 0.2 eV, coarser grids, larger cores for a host's late metals, and plane waves that fade out around 390 eV. r²SCAN's energies are single points at those structures, on a 5×5×5 mesh (interpolated from a coarser one) with that cutoff at 450 eV and a search for lower electronic and magnetic states, and are extrapolated from a smearing of 0.1 eV to none. PBEsol, RPBE and optB86b-vdW gave single points on the coarse mesh, with spin only where r²SCAN has moments and with those structures stretched to each one's own lattice, and take r²SCAN's correction for the mesh.", "search": "The potential found 14 forms and tried 44 paths between them. r²SCAN then made 9 relaxations, screened the saddles that could matter by single points, and made 4 climbing-image elastic bands, from bent starts. No saddle's vibrations were calculated. The search allows one vacancy, within 4.7 Å of the guest, and at most one host atom on a wrong site, so it leaves out clusters of vacancies. This is diffusion through the perfect lattice, while in a real film grain boundaries are often much faster.", "definitions": "The migration barrier is the highest saddle of the lowest path found on which the guest can travel without end, over the defect's lowest form. The pair has to travel as a whole, so the vacancy must also get round the guest, or leave it and come back. A binding energy is positive where the two attract. The activation energies are the highest saddle over the lone guest on its site, with and without the cost of making the vacancy, and hold at low temperature while few guests are paired. But where a vacancy costs less than the binding energy, most guests on these sites are paired in equilibrium, so the one with equilibrium vacancies counts from the pair, and equals the migration barrier. Clusters aren't allowed for. A guest that prefers another sort of site has to pay that difference too. A removed host atom goes to a reservoir at either of two limits. Each is where the host meets that pure element (body-centred cubic Mo; diamond-cubic Si) or, if that comes first, where the other element's vacancies cost nothing. Each method has its own limits, which are named as in r²SCAN. These are outer bounds, which ignore antisites, the host's other compounds and any that the guest would form. A relaxation volume is by how much the defect would swell the crystal at a fixed shape (which the bulk modulus also assumes), and directions are on the conventional cell's three axes.", "known_errors": "Against measurements, the main method's activation energies with equilibrium vacancies, taken at a pure element's chemical potential or midway between the two and not at these records' narrower limits, were 51% off on average (2.25 eV, and at worst 101% too high, for Mo in MoSi₂) for 10 cases in TiC, ZrC, NbC, NiAl, MoSi₂, TiSi₂, CoSi₂ and TiN, and 9 were too high. That misses our mark for the values. The other functionals erred alike. The cell's size and the search's limits explain a part. The rest, which wasn't tested, is probably that real samples are off stoichiometry, and diffuse by clusters of defects or along boundaries. So diffusion in a real film may be many decades faster. The barrier wasn't checked apart from the other terms. In tests, a final mesh 1.6 times as dense moved 9 barriers by 0.01 eV on average (0.4% of their size, and 0.03 eV at most), and 21 vacancies' formation energies by 0.03 eV on average (1.4% of their size, and 0.13 eV at most). Cells of twice the size moved 14 barriers by 0.09 eV on average (3.0% of their size, and 0.39 eV at most), and 12 vacancies' formation energies by 0.07 eV on average (2.3% of their size, and 0.29 eV at most). VASP in our DFT code's place moved 7 barriers by 0.01 eV on average (0.3% of their size, and 0.02 eV at most), and 4 vacancies' formation energies by 0.01 eV on average (0.3% of their size, and 0.02 eV at most). The search can miss a lower path or form. Of 53 routes that a test searched again, twice as hard and with other potentials, 4 ended with a saddle or a resting form over 0.1 eV lower, and 2 with one that much higher, by up to 23% of the barrier. Binding energies are less sure in proportion. The denser mesh moved 7 of them by 0.03 eV on average (9% of their size, and 0.06 eV at most), and the larger cells moved 10 by 0.04 eV (10%, and 0.14 eV at most).", "doubts": ["Some of these results are doubtful; see the notes after them."], "host": {"name": "MoSi₂", "structure": "tetragonal MoSi₂ type", "space_group": "I4/mmm (139)", "r²SCAN lattice constants, Å": [3.202, 3.202, 7.819], "r²SCAN bulk modulus, GPa": 219, "supercell": "192 sites, at least 15.01 Å from their images", "formation energy, eV per atom": {"r²SCAN": -0.47, "PBEsol": -0.6, "RPBE": -0.46, "optB86b-vdW": -0.46}, "r²SCAN mean Bader charges, e": {"Mo": 0.15, "Si": -0.08}, "r²SCAN chemical potentials, in eV from the pure elements'": {"Mo-rich": {"Si": -0.71}, "Si-rich": {"Mo": -1.41}}}, "values": {"migration barrier, eV": {"r²SCAN": 1.05, "PBEsol": 1.01, "RPBE": 0.98, "optB86b-vdW": 0.93}, "binding energy of the lowest pair, eV": {"r²SCAN": -0.01, "PBEsol": -0.01, "RPBE": 0.02, "optB86b-vdW": -0.05}, "activation energy at a fixed concentration of vacancies, eV": {"r²SCAN": 1.06, "PBEsol": 1.02, "RPBE": 0.96, "optB86b-vdW": 0.98}, "r²SCAN binding energy of a pair 4.53 Å apart, partly with the quicker settings, eV": -0.54, "the path's highest hop that moves the guest": {"in which": "the guest moves 1.79 Å", "its top over the lowest pair, eV": {"r²SCAN": 0.24, "PBEsol": 0.22, "RPBE": 0.21, "optB86b-vdW": 0.22}}, "directions": "That barrier is for travel within the (0 0 1) plane or any equivalent. A vacancy that goes further than 4.7 Å from the guest wasn't tried, and might open more directions at that barrier.", "migration barrier in all three dimensions (an upper bound), eV": {"r²SCAN": 1.86, "PBEsol": 1.82, "RPBE": 1.73, "optB86b-vdW": 1.6}, "agreement": "r²SCAN, PBEsol, RPBE and optB86b-vdW put the migration barrier from 0.93 to 1.05 eV, a spread of 11% of r²SCAN's value."}, "rates": {"about": "Each is log₁₀ of a rate in s⁻¹, as ν exp(−E/kT) with that functional's energy. ν is 5.3 THz, the frequency in a sine-shaped well of the limiting hop's r²SCAN height, length and mass. That leaves out the entropy and the number of equivalent hops, which can add two or more decades, and an error of 0.1 eV is 0.75 decades at 400 °C.", "one pair's passages over the highest saddle": {"100 °C": {"r²SCAN": -1.4, "PBEsol": -0.9, "RPBE": -0.5, "optB86b-vdW": 0.1}, "400 °C": {"r²SCAN": 4.9, "PBEsol": 5.1, "RPBE": 5.4, "optB86b-vdW": 5.7}, "800 °C": {"r²SCAN": 7.8, "PBEsol": 8.0, "RPBE": 8.1, "optB86b-vdW": 8.3}}}, "the lowest form, in r²SCAN": {"form": "The guest is on a site of Si, 0.42 Å from its centre. Empty site: Si (2.2 Å from the guest).", "guest's nearest atoms' distances, Å": {"Mo": [2.61, 2.62, 2.83, 2.83, 3.08], "Si": [2.61, 2.61, 2.84, 2.86, 2.86]}, "guest's Bader charge, e": 0.75, "guest's Bader volume, Å³": 6.6, "guest's moment, μB": 0.0, "relaxation volume, Å³": 4.3, "atoms around the guest (x y z from it, Å)": "Mo 0.31 -0.31 2.57; Si 1.88 1.37 1.17; Si -1.37 -1.88 1.17; Mo -1.43 1.43 -1.67; Si 0.24 -0.24 -2.74; Mo -1.40 -1.91 -1.55; Mo 1.91 1.40 -1.55; Si 1.84 -1.84 1.13; Si 0.16 2.84 -0.21; Si -2.84 -0.16 -0.21; Mo 1.89 -1.89 -1.52; Si 3.38 -0.24 -0.21; Si 0.24 -3.38 -0.21"}, "the highest saddle, in r²SCAN": {"on a hop in which": "an atom of Si moves 2.51 Å", "that atom's nearest atoms' distances, Å": {"Mo": [2.4, 2.49, 2.72], "Si": [2.43, 2.58, 2.93, 2.98, 3.02], "Na": [2.69]}, "guest's nearest atoms' distances, Å": {"Si": [2.62, 2.64, 2.67, 2.67, 2.69, 3.05, 3.14, 3.18], "Mo": [2.65, 2.74, 2.76, 2.78, 2.79]}, "guest's Bader charge, e": 0.73, "guest's Bader volume, Å³": 6.3, "guest's moment, μB": 0.03, "relaxation volume, Å³": 5.9}, "path": {"about": "Energies here are r²SCAN's with the quicker settings, over form A, which is the lowest with the final ones. These hops can be repeated without end, and each round advances the guest by 1.6 Å along [1 0 0] on average.", "forms": {"A": {"energy, eV": 0.0, "form": "The guest is on a site of Si, 0.42 Å from its centre. Empty site: Si (2.2 Å from the guest)."}, "B": {"energy, eV": 0.79, "form": "The guest is on a site of Si, 0.1 Å from its centre. Empty site: Si (3.1 Å from the guest)."}}, "hops": [{"from": "A", "to": "B", "in which": "an atom of Si moves 2.51 Å", "top, eV": 1.05}, {"from": "B", "to": "A", "in which": "an atom of Si moves 2.51 Å", "top, eV": 1.05}, {"from": "A", "to": "A", "in which": "the guest moves 1.79 Å", "top, eV": 0.23}]}, "notes_on_the_results": {"doubts": ["In r²SCAN the guest and a vacancy on the Si sites still repel by 0.54 eV when 4.53 Å apart. If that comes from the cell's size, that site's solution, binding and activation energies are off by up to as much."]}, "run_times": ["r²SCAN relaxation of the perfect supercell, in our DFT code (192 atoms): 129 s on 16 vCPUs (AMD EPYC).", "r²SCAN single points at the full cutoff, on the fine mesh with a search for lower electronic states, and on the coarse mesh, in our DFT code, 8 runs (191 to 192 atoms): 664 to 1,915 s each on 32 vCPUs (AMD EPYC, Intel Xeon).", "single points in PBEsol, RPBE, optB86b-vdW, in our DFT code, 4 runs (191 to 192 atoms): 216 to 4,467 s each on 8 vCPUs (AMD EPYC, Intel Xeon).", "relaxations of a reference crystal or molecule in each functional, in our DFT code, 8 runs (1 to 8 atoms): 5 to 59 s each on 8 vCPUs (AMD EPYC).", "a search for forms and paths with the learned potential PET-OMat-S 1.0, which only proposes structures (191 atoms): 451 s on 8 vCPUs (AMD EPYC).", "a stretch of the search for the lowest path, which is many r²SCAN relaxations and elastic bands, in our DFT code, 2 runs (191 atoms): 521 to 3,170 s each on 16 vCPUs (AMD EPYC, Intel Xeon).", "a search for single sites' forms with the learned potential PET-OMat-S 1.0, which only proposes structures, 2 runs (191 to 192 atoms): 43 to 585 s each on 4 vCPUs (AMD EPYC).", "r²SCAN relaxations of one site, in our DFT code, 2 runs (191 to 192 atoms): 144 to 155 s each on 8 vCPUs (AMD EPYC)."]}